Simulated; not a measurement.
{"formula": "K2Sb(SO4)F3", "space_group": "P2_12_12_1", "property": "Mössbauer parameters", "of": {"nucleus": "121Sb"}, "method": {"name": "r²SCAN", "program": "dft", "known_error": "In our tests its isomer shifts missed 16 measured ones by 0.5 mm/s on average, and its quadrupole couplings missed 83 measured ones of various elements, three of them Sb's, by 10% in the median."}, "notes": ["The parameters are for atoms at rest. Velocities are for the γ ray of 37.13 keV. The coupling is eQVzz, for the ground level's tabulated quadrupole moment Q of −543 mb (Stone, IAEA, INDC(NDS)-0833, 2021).", "The isomer shift is against InSb, from the density at the nucleus by a straight line that is fitted to the measured shifts of 16 sites. In our tests that line put InSb itself at +0.47 mm/s, and not at zero. How well it ranks similar crystals hasn't been tested.", "Spin–orbit coupling is left out, which can move the gradients at and beside Sb. In our tests it moved some heavy elements' by next to nothing, and Bi's in Bi₂Se₃ by over half.", "The remaining notes are on the crystal's structure and ground state.", "The gap in r²SCAN is typically 20 to 30% too narrow, by our tests."], "structure": {"cell": {"a": 5.675, "b": 9.027, "c": 14.023}, "sites": [["K", "4a", 0.004, 0.0007, 0.1886], ["K", "4a", 0.0213, 0.8178, 0.8873], ["Sb", "4a", 0.0295, 0.4432, 0.0236], ["S", "4a", 0.0299, 0.7041, 0.6597], ["O", "4a", 0.0824, 0.62, 0.5694], ["O", "4a", 0.0837, 0.348, 0.8688], ["O", "4a", 0.1351, 0.1184, 0.7824], ["O", "4a", 0.2505, 0.7339, 0.7112], ["F", "4a", 0.0493, 0.5959, 0.1284], ["F", "4a", 0.2128, 0.0781, 0.5355], ["F", "4a", 0.2422, 0.5828, 0.9599]], "relaxed_in": "r²SCAN", "starting_structure": "a measured one from the Crystallography Open Database"}, "values": {"sites": {"Sb": {"isomer_shift_mm_per_s": -6.0, "quadrupole_coupling_mm_per_s": 14.24, "Vzz_1e21_V_per_m2": -32.5, "asymmetry": 0.1, "Vzz_axis": "at 27° to its shortest bond (to F)"}}}, "ground_state": {"method": "r²SCAN", "program": "dft", "energy_above_hull_meV_per_atom": 0, "magnetic_order": "none"}, "notes_on_the_results": {"notes": ["By Löwdin's projections, Sb's valence shell holds 1.74 s and 1.59 p electrons, of which the p orbital along the axis of Vzz holds 0.68 electrons, and the two across it 0.45 each on average. These counts move charge from anions to cations, so they compare only between sites with like neighbours, and to about 0.03 electron. In our tests such counts followed large changes of a gradient, but not always those of about 10%. In a few test crystals an s electron was worth about −19 mm/s of shift, and a p electron +1."]}, "run_times": {"this_property": ["r²SCAN single point with electric field gradients (44 atoms, 60 k-points): 40 s on 16 vCPUs (AMD EPYC).", "r²SCAN single point (44 atoms, 60 k-points): 54 s on 16 vCPUs (AMD EPYC).", "Together these used 25 vCPU-minutes."]}}